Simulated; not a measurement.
{"kind": "a ferroelectric domain wall in a random alloy", "material": "Hf₀.₈₇₅Zr₀.₁₂₅O₂", "phase": "the polar orthorhombic phase (Pca2₁), with its long axis a, its polar and spacer layers of oxygen stacked along b, and its polar axis c. Its non-polar parent is taken as the cubic fluorite", "condition": "on its own relaxed lattice", "wall": "180° wall on (010), with the tetragonal pattern kept and the polar layers in register", "domains": "B is A under the operation (−a,b,−c) about a cation's site of the cubic fluorite. The tetragonal pattern is the oxygen columns' alternating shift along a.", "route": "As the wall moves, each oxygen stays within its own tetrahedron of cations.", "method": "Plane-wave PAW DFT at 0 K, with no applied field and no zero-point energy, in the DFT code, whose builds are named with the runs below. The main method is r²SCAN+rVV10, on whose forces the structures were relaxed. The periodic cell has 216 sites and two walls, and is 45 Å long. It holds one random arrangement (number 2), with the guests spread evenly over the planes, and its lattice is the single domain's, relaxed in the host's shape. The wall's energy is the mean of four walls, from two cells in which the domains have changed places, so that the alloy's local preference for either domain cancels. One wall was then put at four places, 5.0 Å apart, which climbing elastic bands join. The learned potential PET-MAD proposed starts and steps. It relaxed 6 shaken copies of each single domain, 11 of each place of the wall and several starting paths for each band, and DFT tried the lowest. A copy of a single domain in which a row had reversed wasn't counted, though in a rich alloy one can be lower. The values in r²SCAN, PBEsol, LDA and HSE06 are single points on the main method's structures, stretched as each one's lattice of the pure host is, which tend to agree better than separate relaxations would. At this wall the LDA can favour the form halfway through a step, where it usually has no point. So its barriers, which count from a band's ends, can lie far under its highest climbs, as they did by 21 to 69% in three alloys that are rich in Zr. In a rich alloy the pure host's stretch leaves the other methods under stress. The DFT code's energies are on a shifted 2×2×1 k-mesh, at a cutoff of 540 eV (510 in HSE06). Its search for lower electronic states was on for each of those points, which were closed shells, without spin. No mean is given in the LDA.", "numerical_checks": "One arrangement in a small cell is only a sample. Along one series of AlScN the wall's energy strayed from a smooth trend by up to about 20%. Barriers hold only for the cell that is named, since in AlN eight lone defects' effects on one changed by 100% of their mean size, on average, in a cell of twice the area.", "series": ["The 180° wall on (010), with the tetragonal pattern kept and the polar layers in register, moving so that each oxygen stays within its own tetrahedron of cations, in HfO₂ alloyed with Zr, in arrangement 2, changing the share of its Hf that is replaced", "The 180° wall on (010), with the tetragonal pattern kept and the polar layers in register, moving so that each oxygen stays within its own tetrahedron of cations, in HfO₂ with about 12% of its Hf replaced, in arrangement 2, changing the guests"], "lab_check": "No measured wall energy, barrier or binding energy was found for HfO₂ or ZrO₂, so these values are unchecked. Of the first twelve 180° walls calculated in Hf₀.₅Zr₀.₅O₂, the main method's lowest is the one that is locally Pbca, which is the one that has been imaged (PMC8814215). That is a weak test, since earlier calculations agree. A preprint's line scans find more La at two of HfO₂'s walls than in the domains (arXiv:2603.15041), and our mark, set beforehand, was that La paired with a vacancy binds by over 0.05 eV at more than half of the walls. It does so at four of the six that were calculated, one of them by only 0.07 eV, and the other two give no binding, since the vacancy hops. That too is weak, as it tests only a sign, and our rule for telling a hop was settled after those runs.", "wall_energy_mJ_per_m2": {"r²SCAN+rVV10": 413, "r²SCAN": 379, "PBEsol": 386, "LDA": 434, "HSE06": 364}, "mean_barrier_of_the_three_steps_in_both_directions_mJ_per_m2": {"r²SCAN+rVV10": 71, "r²SCAN": 75, "PBEsol": 64, "HSE06": 68}, "agreement": "The methods agree on the sign of the wall's energy, and span 16% of the largest value. The methods agree on the sign of the mean barrier to one step of the wall, and span 15% of the largest value.", "frame": "The wall lies in the xy plane, with the domain A above it and B below, and a step moves it upwards, so that B grows. From the non-polar parent, A's cations are shifted against its anions towards +x, and B's towards −x, and at a 90° wall both towards +z as well. A row is a line of atoms along x.", "steps": [{"band": 1, "cations_beside_the_oxygens_that_move": {"Zr": 1, "Hf": 7}, "barrier_upwards_and_downwards_eV": {"r²SCAN+rVV10": [0.251, 0.213], "r²SCAN": [0.264, 0.23], "PBEsol": [0.223, 0.194], "LDA": [0.189, 0.153], "HSE06": [0.233, 0.212]}}, {"band": 2, "cations_beside_the_oxygens_that_move": {"Hf": 7, "Zr": 1}, "barrier_upwards_and_downwards_eV": {"r²SCAN+rVV10": [0.253, 0.22], "r²SCAN": [0.266, 0.236], "PBEsol": [0.224, 0.198], "LDA": [0.189, 0.156], "HSE06": [0.235, 0.218]}}, {"band": 3, "cations_beside_the_oxygens_that_move": {"Hf": 7, "Zr": 1}, "barrier_upwards_and_downwards_eV": {"r²SCAN+rVV10": [0.205, 0.271], "r²SCAN": [0.221, 0.282], "PBEsol": [0.186, 0.238], "LDA": [0.144, 0.21], "HSE06": [0.207, 0.243]}}], "in_r²SCAN+rVV10": {"lattice_Å": {"a": 5.236, "b": 5.023, "c": 5.048}, "shift_between_the_domains_as_a_share_of_the_pure_host's": 1.0, "wall's_area_in_the_cell_Å2": 52.9, "pure_host's_wall_energy_mJ_per_m2": 420, "bonds_and_charges": {"about": "An ion's neighbours are the counter-ions within 1.27 times the mean of its three shortest bonds.", "in_a_single_domain": {"O": {"least_and_most_Bader_charge": [-1.37, -1.35]}, "Hf": {"ions_by_number_of_neighbours": {"7": 63}, "shortest_mean_longest_bond_Å": [2.023, 2.144, 2.232], "least_and_most_Bader_charge": [2.73, 2.73]}, "Zr": {"ions_by_number_of_neighbours": {"7": 9}, "shortest_mean_longest_bond_Å": [2.032, 2.157, 2.248], "least_and_most_Bader_charge": [2.69, 2.7]}}, "within_2.9_Å_of_the_walls": {"O": {"least_and_most_Bader_charge": [-1.39, -1.34]}, "Hf": {"ions_by_number_of_neighbours": {"7": 15}, "shortest_mean_longest_bond_Å": [2.015, 2.16, 2.411], "least_and_most_Bader_charge": [2.73, 2.74]}, "Zr": {"ions_by_number_of_neighbours": {"7": 1}, "shortest_mean_longest_bond_Å": [2.028, 2.175, 2.387], "least_and_most_Bader_charge": [2.7, 2.7]}}}}, "gap_on_the_k-mesh,_which_misses_Γ,_in_a_single_domain_and_with_the_walls_eV": {"r²SCAN+rVV10": [4.99, 4.77], "HSE06": [6.12, 5.9]}, "structure_in_r²SCAN+rVV10": {"about": "The atoms within 2.9 Å of the plane where the domains were joined, in Å.", "cell": [[5.048, 5.236, 0.0], [-5.048, 5.236, 0.0], [0.012, -0.002, 45.394]], "atoms": ["O 1.741 1.849 -2.825", "O -0.792 5.986 -2.825", "O 1.785 4.498 -2.242", "O 4.319 3.338 -2.233", "O 1.726 7.088 -2.820", "O -0.810 0.753 -2.814", "O -3.255 4.499 -2.237", "O -0.735 3.339 -2.220", "Hf 0.073 -0.101 -1.216", "Hf 2.594 2.711 -1.210", "Hf 0.073 5.147 -1.208", "Hf -2.458 2.702 -1.203", "O 1.251 1.158 -0.019", "O -1.264 6.711 0.002", "O 1.258 3.691 0.009", "O 3.780 4.170 0.005", "O 1.256 6.383 0.009", "O -1.274 1.470 0.021", "O -3.798 3.682 0.003", "O -1.269 4.169 0.009", "Hf -0.081 2.712 1.224", "Zr -2.609 5.167 1.229", "Hf -0.078 7.943 1.226", "Hf 2.447 5.147 1.225", "O 0.818 1.838 2.815", "O -1.711 5.997 2.846", "O 0.727 4.505 2.252", "O 3.245 3.341 2.244", "O 0.804 7.090 2.835", "O -1.725 0.756 2.841", "O -4.338 4.496 2.249", "O -1.791 3.341 2.256"]}, "run_times": ["r²SCAN+rVV10 relaxation of the unit cell, with starts or steps proposed by the learned potential PET-MAD, and its Berry phases (12 atoms): 73 s on 8 vCPUs (AMD EPYC).", "r²SCAN+rVV10 relaxations and elastic bands of a clean wall in the DFT code, with starts or steps proposed by the learned potential PET-MAD (108 atoms): 2,751 s on 8 vCPUs (AMD EPYC).", "r²SCAN+rVV10 single points, with a search for lower electronic states (108 atoms): 905 s on 8 vCPUs (AMD EPYC).", "r²SCAN+rVV10 relaxations of the alloy's two single domains, in the DFT code, with starts or steps proposed by the learned potential PET-MAD (216 atoms): 934 s on 16 vCPUs (Intel Xeon).", "r²SCAN+rVV10 relaxations of the alloy with the wall at one place, in the DFT code, with starts or steps proposed by the learned potential PET-MAD, 5 runs (216 atoms): 405 to 824 s each on 16 vCPUs (AMD EPYC, Intel Xeon).", "r²SCAN+rVV10 elastic bands of one step of the wall, in the DFT code, with starts or steps proposed by the learned potential PET-MAD, 3 runs (216 atoms): 2,588 to 3,327 s each on 16 vCPUs (Intel Xeon).", "r²SCAN+rVV10 single points, with a search for lower electronic states (216 atoms): 7,792 s on 16 vCPUs (Intel Xeon).", "r²SCAN relaxation of the unit cell, with starts or steps proposed by the learned potential PET-MAD, and its Berry phases (12 atoms): 61 s on 8 vCPUs (AMD EPYC).", "r²SCAN single points, with a search for lower electronic states (216 atoms): 6,994 s on 16 vCPUs (Intel Xeon).", "PBEsol relaxation of the unit cell, with starts or steps proposed by the learned potential PET-MAD, and its Berry phases (12 atoms): 63 s on 8 vCPUs (AMD EPYC).", "PBEsol single points, with a search for lower electronic states (216 atoms): 1,380 s on 16 vCPUs (Intel Xeon).", "LDA relaxation of the unit cell, with starts or steps proposed by the learned potential PET-MAD, and its Berry phases (12 atoms): 55 s on 8 vCPUs (AMD EPYC).", "LDA single points, with a search for lower electronic states (216 atoms): 1,890 s on 16 vCPUs (Intel Xeon).", "HSE06 relaxation of the unit cell, with starts or steps proposed by the learned potential PET-MAD (12 atoms): 63 s on 8 vCPUs (AMD EPYC).", "HSE06 single points, with a search for lower electronic states (216 atoms): 338 s on one H100."]}